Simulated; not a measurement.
{"formula": "Sr3Al2ZrO9", "space_group": "P-3m1", "property": "magnetic ordering temperature, exchange couplings and magnons", "method": {"name": "r²SCAN linear response, with a classical Monte Carlo", "program": "The DFT code and UppASD 6.0.2"}, "notes": ["These values belong to the calculated collinear order, which may well not be the real one, and another order would have others.", "The spins are turned slightly, with all the electrons free to relax, and the energy is mapped on E = −Σ J e·e over pairs of unit vectors, so a positive J favours parallel spins.", "The Curie–Weiss temperature is much rougher than an ordering temperature, and can have the wrong sign where couplings compete.", "A coupling's neighbours are the number of such pairs that an atom of its first site has, on average.", "An element's sites are numbered as they come in the structure.", "The remaining notes are on the crystal's structure and ground state.", "r²SCAN can give a metal moments that are too large, or that the real one lacks, and can choose the wrong order."], "caution": "Some of these results are doubtful; see the notes after them.", "structure": {"cell": {"a": 5.533, "c": 6.79}, "sites": [["Sr", "1a", 0, 0, 0], ["Sr", "2d", "1/3", "2/3", 0.3237], ["Al", "2d", "1/3", "2/3", 0.8386], ["Zr", "1b", 0, 0, 0.5], ["O", "3e", 0.5, 0, 0], ["O", "6i", 0.1739, 0.8261, 0.6796]], "relaxed_in": "r²SCAN", "starting_structure": "a calculated one from the Alexandria database"}, "values": {"curie_temperature_K": 169, "mean_field_temperature_K": 322, "curie_weiss_temperature_K": 322, "model_keeps_the_order": true, "magnon_bandwidth_meV": 494, "mean_spins_with_what_they_induce_μB": {"O1": 0.66}, "chief_couplings": [{"pair": "O1–O1", "distance_Å": 2.77, "neighbours": 4, "J_meV": 20.5}, {"pair": "O1–O1", "distance_Å": 4.79, "neighbours": 4, "J_meV": -4.0}, {"pair": "O1–O1", "distance_Å": 5.53, "neighbours": 4, "J_meV": 4.0}, {"pair": "O1–O1", "distance_Å": 5.53, "neighbours": 2, "J_meV": 2.4}, {"pair": "O1–O1", "distance_Å": 8.31, "neighbours": 4, "J_meV": 1.6}, {"pair": "O1–O1", "distance_Å": 8.31, "neighbours": 4, "J_meV": -1.3}, {"pair": "O1–O1", "distance_Å": 8.31, "neighbours": 4, "J_meV": 0.4}, {"pair": "O1–O1", "distance_Å": 8.76, "neighbours": 4, "J_meV": 0.6}, {"pair": "O1–O1", "distance_Å": 8.76, "neighbours": 8, "J_meV": -0.2}, {"pair": "O1–O1", "distance_Å": 9.98, "neighbours": 8, "J_meV": -0.43}, {"pair": "O1–O1", "distance_Å": 9.98, "neighbours": 8, "J_meV": 0.25}, {"pair": "O1–O1", "distance_Å": 9.98, "neighbours": 8, "J_meV": -0.19}]}, "ground_state": {"method": "r²SCAN", "program": "dft", "energy_above_hull_meV_per_atom": 87, "magnetic_order": "ferromagnetic"}, "notes_on_the_results": {"notes": ["No d or f shell in it has a moment of over 0.25 μB, so the model takes the atoms with the largest moments for its spins. Such moments needn't act as rigid spins, so its temperatures may be far off.", "An oxide or a halide without a gap is often a false metal, whose couplings can be far from the real crystal's.", "In this calculation it is a metal. The moment on O2 (0.16 μB) counts as induced, and not as a spin. Induced moments are by Hirshfeld's partitioning.", "All of one atom's couplings add up to: O1 +83.3 meV. The model fades them out between 12 and 24 Å, and each sum is of the faded ones, though the chief couplings are given whole.", "In the model this order is stable against every small turn, so no spiral, canting or other order lies lower.", "Moments this small change their size as they turn, which the model leaves out, so the temperatures may be wrong by a factor of two or more. Couplings that oppose this order cancel 32% of those that favour it. The Monte Carlo's figure is sensitive to errors in that share.", "The magnons are from linear spin-wave theory without anisotropy, and the stiffness D of ħω = Dq² is 264 meV Å², the geometric mean of three principal values that run from 230 to 350. That is an exchange stiffness A of 1.2 pJ/m. But the long waves depend too much on distant couplings for that to be given as a value. The higher magnons would be broadened by the electrons' spin flips. The model holds these small moments at a fixed size, so its magnons may be far off.", "The response is on a k-mesh of 486 points, with a smearing of 0.1 eV.", "A metal's distant couplings converge slowly. In our test on 142 metals of up to 16 atoms, by the force theorem, a k-mesh 1.5 times as fine, with the couplings faded out by 36 Å, changed the mean-field temperature by a median 1%. It changed those stiffnesses and magnon speeds that we would give as values by a median 3%, and one in ten by over 14%, and it reversed the order's stability against small turns in 9 of the metals.", "The remaining notes are on the crystal's structure and ground state.", "The ground state's Fermi level lies about 0.6 eV below a gap of about 4.7 eV, with 2 holes between them for every 15 atoms. The crystal's carriers and moments are those of holes in its anions' p bands. A functional without exact exchange spreads such holes too far, and so can a hybrid on the same symmetric structure. A real crystal would probably trap them, on single anions or in bonds between two, and not be a magnetic metal."]}, "run_times": {"this_property": ["r²SCAN single point (15 atoms, 100 k-points, spin-polarised, light settings): 9 s on 4 vCPUs (AMD EPYC).", "r²SCAN single point with exchange couplings (15 atoms, 486 k-points, spin-polarised): 3.2 min on 8 vCPUs (Intel Xeon).", "UppASD, classical Heisenberg Monte Carlo temperature scan with the model's ground state and spin waves (3 spins and 1,473 couplings per cell, supercells of some thousands of spins): 5.2 min on 2 vCPUs (AMD EPYC).", "Together these used 37 vCPU-minutes."]}}